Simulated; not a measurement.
{"formula": "BaAg2S2", "space_group": "P-3m1", "property": "point defect", "of": {"defect": "Sr on Ag's site"}, "method": {"name": "HSE06 supercell at one k-point, with the atoms held where r²SCAN left them after a search in PBEsol, and corrected for its size", "program": "VASP 6.6.1, with our DFT code for the band gap and the permittivities, and pydefect 0.10.1 for the correction"}, "notes": ["Charges from +1 to −1 were calculated, in a supercell of 50 atoms whose images lie 10.5 Å apart. There, at one mean-value k-point, away from Γ, VASP relaxed eleven defect structures with PBEsol, and then, with r²SCAN, the best at each charge that the defect held. A relaxation stops, often at its first step in the second functional, once it is predicted to gain under 4 meV more in the first or 8 meV in the second, and that gain is counted. One that runs out of steps may have up to 50 meV left. The size correction (after Kumagai and Oba) uses a static permittivity of 13.4 to 15.9 by axis.", "Only the nearest neighbours are listed, so longer bonds may be left out.", "A shallow level's depth isn't the hybrid's own, since the model takes its mass and permittivity from the study in r²SCAN.", "The remaining notes are on the crystal's structure and ground state.", "A real form can lie above another if it is made at high pressure or temperature. DFT can also misrank two forms, as r²SCAN puts rutile above anatase, and hcp Co above bcc.", "r²SCAN puts Cu's and Ag's filled d levels too high, so such a compound's gap is typically 0.6 to 1.1 eV too narrow, and can close."], "caution": "Some of these results are doubtful; see the notes after them.", "structure": {"cell": {"a": 4.385, "c": 7.241}, "sites": [["Ag", "2d", "1/3", "2/3", 0.3764], ["Ba", "1a", 0, 0, 0], ["S", "2d", "1/3", "2/3", 0.7441]], "relaxed_in": "r²SCAN", "starting_structure": "a measured one from the Crystallography Open Database"}, "values": {"host_band_gap_eV": 1.97, "stable_charges": [1, 0], "transition_levels": [{"charges": "+1/0", "above_valence_band_eV": 1.95, "below_conduction_band_eV": 0.01, "kind": "shallow donor"}]}, "ground_state": {"method": "r²SCAN", "program": "our DFT code", "energy_above_hull_meV_per_atom": 26, "magnetic_order": "none"}, "notes_on_the_results": {"notes": ["VASP then ran HSE06 on two of the defect's structures and on the perfect cell, with the atoms held. Those are the states that were stable in r²SCAN or might become so, and the hybrid hasn't tested any other charge. The valence-band top is the perfect cell's highest level, moved by r²SCAN's step from its k-point to the true top, and the gap of 2.0 eV is HSE06's by our DFT code.", "As the Fermi level rises through the gap, the defect's charge goes from +1 to 0. (+1/0) is shallow: no deeper state of its electron was found, and a hydrogen-like model with a calculated band mass of 0.22 free-electron masses binds it by roughly 0.013 eV. No negative state was found to be stable in the gap.", "Counting from the valence-band top, the study from r²SCAN's energies, in the same gap, has (+1/0) shallow, about 0.013 eV from the conduction-band bottom by a hydrogen-like model.", "At a charge of +1, it has 4 S at 2.70 to 2.90 Å and 1 Ag at 3.24 Å, where Ag had 4 S at 2.67 Å and 3 Ag at 3.10 Å (of which 2 Ag are now 3.52 Å away), and lies 0.3 Å off the site, and 2 Ag atoms have moved 0.9 Å away from the defect's site.", "In HSE06 some of the charge is in a band at a charge of 0, so that state is left out.", "At a charge of −1 the extra electrons spread widely from each of the search's usual starting structures that settled in PBEsol, whose conduction band lies too low. So four distorted starting structures were relaxed again at a k-point where that band lies 0.68 eV higher. None gave a settled structure with those electrons localised in the gap. A DX centre isn't ruled out.", "These further numbers aren't settled. A state at a charge of 0 isn't counted, since some of the charge is in a band. If it is counted, then by HSE06's own states, at +1 and 0, (+1/0) lies 0.54 eV inside the conduction band. The energy of so spread an electron depends on the cell. At its one k-point, the perfect crystal's lowest empty level lies 0.76 eV above the conduction-band bottom, and the electron gains up to 0.11 eV by exchange with itself.", "The remaining notes are on the crystal's structure and ground state.", "The crystal lies 26 meV per atom above another structure of this formula, one from our own calculations in space group R-3."], "on_the_method": {"known_error": "Twenty donors' levels were 0.13 eV from measured ones on average, but the eight deeper than 0.1 eV were 0.3 off and the worst 1.2."}}, "run_times": {"this_property": ["Our DFT code, r²SCAN single point (5 atoms, 108 k-points): 7 s on 4 vCPUs (Intel Xeon).", "Our DFT code, HSE06 single point (5 atoms, 144 k-points): 25 s on 16 vCPUs (Intel Xeon).", "Our DFT code, r²SCAN single point with band energies (5 atoms, 196 k-points, bands at 4 k-points): 9 s on 4 vCPUs (Intel Xeon).", "Our DFT code, r²SCAN DFPT Γ-point phonons, permittivity and Born charges with their ground state (5 atoms, 240 k-points, further k-points of its own for the field's response): 23 s on 16 vCPUs (AMD EPYC).", "pydefect, finite-size charge corrections, 10 runs: 2 to 3 s each on 4 vCPUs, summing to 23 s.", "Its runs, timed or not, include those on the perfect crystal, and the semilocal search for the defect's structures."]}}